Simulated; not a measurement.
{"formula": "AgGaSe2", "space_group": "I-42d", "property": "point defect", "of": {"defect": "Se on Ga's site"}, "method": {"name": "HSE06 supercell at one k-point, with the atoms held where r²SCAN left them after a search in PBEsol, and corrected for its size", "program": "VASP 6.6.1, with our DFT code for the band gap and the permittivities, and pydefect 0.10.1 for the correction", "known_error": "This sort of defect wasn't checked systematically, but donors' levels deeper than 0.1 eV were 0.3 eV from measured ones on average, and anion vacancies' 0.5 eV."}, "notes": ["Only the nearest neighbours are listed, so longer bonds may be left out.", "The remaining notes are on the crystal's structure and ground state.", "r²SCAN puts Cu's and Ag's filled d levels too high, so such a compound's gap is typically 0.6 to 1.1 eV too narrow, and can close."], "structure": {"cell": {"a": 6.016, "c": 10.995}, "sites": [["Ag", "4a", 0, 0, 0], ["Ga", "4b", 0, 0, 0.5], ["Se", "8d", 0.2823, 0.25, 0.125]], "relaxed_in": "r²SCAN", "starting_structure": "a measured one from the Crystallography Open Database"}, "values": {"host_band_gap_eV": 1.4, "stable_charges": [1, 0, -1], "transition_levels": [{"charges": "+1/0", "above_valence_band_eV": 0.54, "below_conduction_band_eV": 0.86}, {"charges": "0/-1", "above_valence_band_eV": 0.78, "below_conduction_band_eV": 0.62}]}, "ground_state": {"method": "r²SCAN", "program": "our DFT code", "energy_above_hull_meV_per_atom": 0, "magnetic_order": "none"}, "notes_on_the_results": {"notes": ["Charges from +3 to −1 were calculated, in a supercell of 48 atoms whose images lie 11.0 Å apart. There, at one mean-value k-point, away from Γ, VASP relaxed 17 defect structures with PBEsol, and then, with r²SCAN, the best at each charge that the defect held. A relaxation stops, often at its first step in the second functional, once it is predicted to gain under 4 meV more in the first or 8 meV in the second, and that gain is counted. One that runs out of steps may have up to 50 meV left. The size correction (after Kumagai and Oba) uses a static permittivity of 10.6.", "VASP then ran HSE06 on three of the defect's structures and on the perfect cell, with the atoms held. Those are the states that were stable in r²SCAN or might become so, and the hybrid hasn't tested any other charge. The valence-band top is the perfect cell's highest level, moved by r²SCAN's step from its k-point to the true top, and the gap of 1.4 eV is HSE06's by our DFT code.", "As the Fermi level rises through the gap, the defect's charge goes from +1 to 0, then −1. (+1/0) lies 0.54 eV above the valence-band top and 0.86 eV below the conduction-band bottom. (0/−1) lies 0.78 eV above the valence-band top and 0.62 eV below the conduction-band bottom.", "Counting from the valence-band top, the study from r²SCAN's energies, in the same gap, has (+1/0) at 0.50 eV; (0/−1) at 0.80 eV.", "At a charge of +1, it has 4 Se at 2.55 to 2.58 Å, where Ga had 4 Se at 2.42 Å. At a charge of 0, with one unpaired electron and 75% of the atoms' spin on two Se, it has 4 Se at 2.51 to 3.06 Å, where Ga had 4 Se at 2.42 Å, and lies 0.7 Å off the site. At a charge of −1, it has 3 Se at 2.49 to 2.63 Å, where Ga had 4 Se at 2.42 Å, and lies 1.0 Å off the site."]}, "run_times": {"this_property": ["Our DFT code, r²SCAN single point (8 atoms, 75 k-points): 5 s on 4 vCPUs (Intel Xeon 6975P-C).", "Our DFT code, HSE06 single point with band energies (8 atoms, 75 k-points, bands at 2 k-points): 47 s on 16 vCPUs (AMD EPYC).", "Our DFT code, r²SCAN single point with band energies (8 atoms, 5×5×5 k-mesh, bands at 4 k-points): 12 s on 4 vCPUs (AMD EPYC).", "Our DFT code, r²SCAN DFPT Γ-point phonons, permittivity and Born charges with their ground state (8 atoms, 5×5×5 k-mesh, 5×5×5 k-mesh for the density and further k-points of its own for the field's response): 45 s on 16 vCPUs (AMD EPYC).", "pydefect, finite-size charge corrections, 18 runs: 2 to 3 s each on 4 vCPUs (AMD EPYC), summing to 38 s.", "Its runs, timed or not, include those on the perfect crystal, and the semilocal search for the defect's structures."]}}